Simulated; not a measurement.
{"formula": "KNaNdTaO5", "space_group": "P4/nmm", "property": "point defect", "of": {"defect": "F on O's site", "site": ["O", "8j", 0.0201, 0.0201, 0.6726]}, "method": {"name": "DD-RSH-CAM supercell at one k-point, with the atoms held where r²SCAN left them after a search in PBEsol, and corrected for its size", "program": "VASP 6.6.1, with our DFT code for the band gap and the permittivities, and pydefect 0.10.1 for the correction", "known_error": "Seventeen donors' levels were 0.19 eV from measured ones on average, but the six deeper than 0.1 eV were 0.4 off and the worst 1.7."}, "notes": ["Only the nearest neighbours are listed, so longer bonds may be left out.", "The remaining notes are on the crystal's structure and ground state.", "Nd is calculated as trivalent, with its 4f electrons held in the core, so their moment and levels are left out. Its PAW file is pslibrary's, regenerated with an added f projector that was set by agreement with VASP.", "The gap in r²SCAN is usually too narrow, but the 4f levels that are left out, above all Pr's and Tb's, can really lie inside a wide gap, and make the real one narrower still.", "The ground state's values with spin–orbit coupling are our DFT code's without it, plus the changes that VASP finds in r²SCAN, since our DFT code can't add it with our PAW files that hold 4f electrons in the core."], "caution": "Some of these results are doubtful; see the notes after them.", "values": {"host_band_gap_eV": 6.81, "stable_charges": [1, 0, -1], "further_charges_may_be_stable": true, "transition_levels": [{"charges": "+1/0", "above_valence_band_eV": 6.11, "below_conduction_band_eV": 0.71}, {"charges": "0/-1", "above_valence_band_eV": 6.4, "below_conduction_band_eV": 0.41}]}, "structure": {"origin_choice": 2, "cell": {"a": 5.742, "c": 8.246}, "sites": [["K", "2a", 0.75, 0.25, 0], ["Na", "2c", 0.25, 0.25, 0.2409], ["Nd", "2b", 0.75, 0.25, 0.5], ["Ta", "2c", 0.25, 0.25, 0.7431], ["O", "2c", 0.25, 0.25, 0.9664], ["O", "8j", 0.0201, 0.0201, 0.6726]], "relaxed_in": "r²SCAN", "starting_structure": "a calculated one from the Materials Project"}, "ground_state": {"method": "r²SCAN", "program": "our DFT code", "energy_above_hull_meV_per_atom": 0, "magnetic_order_without_4f_moments": "none"}, "notes_on_the_results": {"notes": ["Charges from +1 to −1 were calculated, in a supercell of 72 atoms whose images lie 11.5 Å apart. There, at one mean-value k-point, away from Γ, VASP relaxed 13 defect structures with PBEsol, and then, with r²SCAN, the best at each charge that the defect held. A relaxation stops, often at its first step in the second functional, once it is predicted to gain under 4 meV more in the first or 8 meV in the second, and that gain is counted. One that runs out of steps may have up to 50 meV left. The size correction (after Kumagai and Oba) uses a static permittivity of 11.9 to 12.9 by axis. Of two sites it is on the one that is lowest at a charge of +1, by 1.12 eV in PBEsol. Its other charges were started only there, and on another site its levels may differ.", "VASP then ran DD-RSH-CAM on four of the defect's structures and on the perfect cell, with the atoms held. Those are the states that were stable in r²SCAN or might become so, and the hybrid hasn't tested any other charge. The valence-band top is the perfect cell's highest level, moved by r²SCAN's step from its k-point to the true top, and the gap of 6.8 eV is DD-RSH-CAM's by our DFT code. These values leave out spin–orbit coupling, which hardly changes the ground state's gap. The 4f electrons of Nd are held in the core, so any band edge, level or trapping that they would bring is left out. DD-RSH-CAM's share of exact exchange falls from 100% at short range to 31% at long range, which is the inverse of the crystal's electronic permittivity, and is half way between at 0.4 Å. Where a band edge is made of d levels whose shell isn't full, DD-RSH-CAM's gap can be far too wide: by 1 to 3 eV in the monoxides from MnO to NiO (Liu et al., 2020, J. Phys.: Condens. Matter 32, 015502). In our tests it is 0.7 eV too wide in TiO₂, whose shell is empty, and in LiCoO₂, whose cobalt has no moment, it is 6.5 eV where HSE06 gives 4.2.", "As the Fermi level rises through the gap, the defect's charge goes from +1 to 0, then −1. (+1/0) lies 6.11 eV above the valence-band top and 0.71 eV below the conduction-band bottom. (0/−1) lies 6.40 eV above the valence-band top and 0.41 eV below the conduction-band bottom.", "Counting from the valence-band top, the study from r²SCAN's energies, in HSE06's gap of 5.0 eV, has (+1/0) at 4.38 eV. That puts (+1/0) 0.59 eV below HSE06's conduction-band bottom. That study's energy at a charge of 0 isn't plain r²SCAN's, whose self-interaction tends to spread a carrier. The trapped electron's energy is taken from its orbital, as calculated in the same structure without that carrier.", "At a charge of +1, it has 1 Ta at 2.16 Å, 1 Na at 2.19 Å, 2 O at 2.62 Å and 2 Nd at 2.79 Å, where O had 1 Ta at 1.96 Å, 1 Na at 2.31 Å, 2 Nd at 2.48 Å and 2 O at 2.64 Å, and lies 0.3 Å off the site. At a charge of 0, with one unpaired electron and 48% of the atoms' spin on one Ta, it has 1 Na at 2.18 Å, 1 Ta at 2.20 Å, 2 Nd at 2.72 Å and 2 K at 2.97 Å, where O had 1 Ta at 1.96 Å, 1 Na at 2.31 Å and 2 Nd at 2.48 Å, and lies 0.4 Å off the site. At a charge of −1, it has 1 Na at 2.14 Å, 1 Ta at 2.27 Å, 2 Nd at 2.67 Å and 2 K at 2.88 Å, where O had 1 Ta at 1.96 Å, 1 Na at 2.31 Å and 2 Nd at 2.48 Å, and lies 0.5 Å off the site.", "With self-interaction taken out, the study in r²SCAN traps an electron 0.59 eV from the conduction-band bottom, at a charge of 0. Methods can differ by half an eV or more on such a carrier, even on one structure.", "At a charge of −1 the extra electrons spread widely from each of the search's usual starting structures that settled in PBEsol, whose conduction band lies too low. So four distorted starting structures were relaxed again at a k-point where that band lies 0.46 eV higher. The lowest structure that kept those electrons localised was relaxed in r²SCAN at the usual k-point, and kept them there too.", "No starting structure put a second electron into the first one's distortion, so a state with two may lie lower than any here, which would deepen its level or add one."]}, "run_times": {"this_property": ["Our DFT code, r²SCAN DFPT permittivity and Born charges with their ground state (18 atoms, 36 k-points): 67 s on 16 vCPUs (AMD EPYC).", "Our DFT code, RPA@r²SCAN dielectric matrix at one q-point with its ground state (18 atoms, 2 k-points, 1,134 empty bands, 150 eV screening cutoff): 23 s on 16 vCPUs (Intel Xeon).", "Our DFT code, DD-RSH-CAM single point (18 atoms, 32 k-points): 36 s on 16 vCPUs (Intel Xeon).", "Our DFT code, r²SCAN single point (18 atoms, 36 k-points): 5 s on 4 vCPUs (AMD EPYC).", "Our DFT code, HSE06 single point (18 atoms, 32 k-points): 19 s on 16 vCPUs (AMD EPYC).", "Our DFT code, r²SCAN single point with band energies (18 atoms, 64 k-points, bands at 4 k-points): 15 s on 4 vCPUs (Intel Xeon).", "Our DFT code, r²SCAN DFPT Γ-point phonons, permittivity and Born charges with their ground state (18 atoms, 36 k-points): 2.6 min on 16 vCPUs (AMD EPYC).", "pydefect, finite-size charge corrections, 18 runs: 2 to 4 s each on 4 vCPUs, summing to 46 s.", "Its runs, timed or not, include those on the perfect crystal, and the semilocal search for the defect's structures."]}}